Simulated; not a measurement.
{"formula": "ScPO4", "space_group": "I4_1/amd", "property": "the optical frequencies, with the atoms that move in each", "method": {"name": "lattice dynamics at Γ, starting from the crystal as relaxed in revPBE+D3", "program": "our DFT code", "run_in": "revPBE+D3", "as_run": ["Our DFT code calculated the vibrations at Γ by perturbation theory in revPBE+D3, for the relaxed crystal."], "in_general": "The harmonic frequencies at the zone centre of the primitive cell are calculated in the ground state's own method and magnetic order, for a metal or an insulator. They leave out the longitudinal shift, anharmonicity and the rest of the zone, so they can't show that a crystal is stable. Against 15 or more crystals' measurements, r²SCAN's and HSE06's highest frequency was typically 2 or 3% off, more if soft. Our DFT code gives the force constants, or VASP the forces on displaced atoms, from which our own scripts take them. The scripts impose the crystal's symmetry and the acoustic sum rule, and find the modes."}, "notes": ["Our DFT code calculated the vibrations at Γ by perturbation theory in revPBE+D3, for the relaxed crystal."], "values": {"lowest_optical_vibration_at_Γ_in_cm⁻¹": 105, "highest_vibration_at_Γ_without_the_longitudinal_shift_in_cm⁻¹": 1053}, "structure": {"origin_choice": 2, "cell": {"a": 6.592, "c": 5.824}, "sites": [["Sc", "4a", 0, 0.75, 0.125], ["P", "4b", 0, 0.25, 0.375], ["O", "16h", 0, 0.0686, 0.206]], "relaxed_in": "revPBE+D3", "starting_structure": "a measured one from the Crystallography Open Database"}, "notes_on_the_results": {"notes": ["Optical vibrations at Γ in cm⁻¹, each with the element that has the largest share of its kinetic energy: 105 (100% O), 173 (×2, 91% O), 221 (×2, 53% Sc), 230 (89% Sc), 247 (100% O), 266 (×2, 63% Sc), 300 (100% O), 309 (59% Sc), 326 (×2, 47% O), 338 (64% O), 345 (×2, 96% O), 415 (100% O), 451 (100% O), 478 (×2, 68% O), 545 (100% O), 563 (×2, 75% O), 621 (58% O), 641 (69% O), 961 (×2, 59% O), 974 (100% O), 994 (100% O), 1005 (×2, 60% O), 1043 (56% O), 1053 (63% O). In a polar crystal these are the transverse frequencies.", "Each element's frequency in cm⁻¹, if one of its atoms moved in every primitive cell, all in step, with the other atoms held, as a root mean square over sites and directions: Sc 272, P 711 and O 587. The root mean square of all the frequencies at Γ, with the three acoustic ones as zero, is 571 cm⁻¹."]}, "run_times": {"this_calculation": ["Our DFT code, revPBE+D3 DFPT Γ-point phonons with their ground state (12 atoms, 72 k-points): 12 s on 4 vCPUs (AMD EPYC)."]}}